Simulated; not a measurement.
{"formula": "FeRu3", "space_group": "Pmmn", "property": "Bader charges", "method": {"name": "r²SCAN, with Bader's analysis of the density", "program": "our DFT code", "known_error": "In our tests on over 100 crystals, our DFT code's and VASP's mean charges of an element differed by 0.01 e in the median, and by about 0.3 e at most, in perchlorates, where our DFT code's match a calculation with all the electrons."}, "notes": ["A Bader charge is not an oxidation state: in a salt it's usually smaller, and in an alloy it also counts how the atoms share the space.", "Our own script averages the atoms' charges, and gives any maximum of the density on a bond between two like atoms of a non-metal or metalloid to those atoms.", "Electrons between the atoms, as in an electride, count as an atom's unless the density has a maximum there.", "The remaining notes are on the crystal's structure and ground state.", "r²SCAN puts the magnetic metals Cr, Fe and Co too low in energy beside many of their compounds, so one that has been made can seem unstable, most of all where that element is among its competing phases.", "r²SCAN can give a metal moments that are too large, or that the real one lacks, and can choose the wrong order."], "structure": {"origin_choice": 2, "cell": {"a": 4.241, "b": 5.342, "c": 4.631}, "sites": [["Fe", "2a", 0.25, 0.25, 0.1616], ["Ru", "2b", 0.25, 0.75, 0.1585], ["Ru", "4e", 0.25, 0.5022, 0.6665]], "relaxed_in": "r²SCAN", "starting_structure": "a calculated one from the Alexandria database"}, "values": {"mean_charges_e": {"Fe": 0.47, "Ru": -0.16}, "mean_basin_volumes_Å3": {"Fe": 10.0, "Ru": 14.1}}, "ground_state": {"method": "r²SCAN", "program": "our DFT code", "energy_above_hull_meV_per_atom": 85, "magnetic_order": "antiferromagnetic"}, "run_times": {"this_property": ["Our DFT code, r²SCAN single point with Bader charges (16 atoms, 432 k-points, spin-polarised): 38 s on 16 vCPUs (AMD EPYC)."]}}